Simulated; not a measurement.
{"formula": "MnP4", "space_group": "Cc", "property": "point defect", "of": {"defect": "P vacancy", "site": ["P", "4a", 0.2885, 0.0555, 0.5215]}, "method": {"name": "r²SCAN supercell at one k-point, searched from several starting structures in PBEsol, corrected for its size, and set against HSE06's band edges", "program": "VASP 6.6.1, with our DFT code for the band edges and the permittivity, and pydefect 0.10.1 for the correction", "known_error": "This sort of defect wasn't checked systematically, but donors' levels deeper than 0.1 eV were 0.4 eV from measured ones on average, and anion vacancies' 0.6 eV; formation energies were 0.5 eV off for Schottky and Frenkel pairs, nearly all in halides, and a like calculation of neutral oxygen vacancies was 0.8 eV off."}, "caution": "Some of these results are doubtful; see the notes after them.", "structure": {"cell": {"a": 5.096, "b": 10.503, "c": 10.859, "beta": 93.82}, "sites": [["Mn", "4a", 0, 0.1, 0], ["Mn", "4a", 0.2184, 0.2278, 0.2217], ["P", "4a", 0.0186, 0.1156, 0.7875], ["P", "4a", 0.0303, 0.4183, 0.7624], ["P", "4a", 0.1873, 0.4498, 0.9573], ["P", "4a", 0.1951, 0.2467, 0.4405], ["P", "4a", 0.2885, 0.0555, 0.5215], ["P", "4a", 0.3033, 0.2533, 0.021], ["P", "4a", 0.4135, 0.1199, 0.7113], ["P", "4a", 0.425, 0.4276, 0.6966]], "relaxed_in": "r²SCAN", "starting_structure": "a calculated one from the Materials Project"}, "values": {"host_band_gap_eV": 1.72, "stable_charges": [0, -1, -2, -3], "further_charges_may_be_stable": true, "transition_levels": [{"charges": "0/-1", "above_valence_band_eV": 1.01, "below_conduction_band_eV": 0.71}, {"charges": "-1/-2", "above_valence_band_eV": 1.17, "below_conduction_band_eV": 0.55}, {"charges": "-2/-3", "above_valence_band_eV": 1.58, "below_conduction_band_eV": 0.14}], "formation_energy_with_fermi_level_at_valence_band_top_eV": {"0": 2.64, "-1": 3.65, "-2": 4.82, "-3": 6.4}, "formation_energy_with_fermi_level_in_mid_gap_eV": 2.64, "growth_for_these_energies": {"favours_the_defect": "most", "chemical_potentials_from_elements_at_0_K_eV": {"P": -0.2}, "in_equilibrium_with": ["solid MnP from the Materials Project"]}, "opposite_growth": {"chemical_potentials_from_elements_at_0_K_eV": {"P": 0.0}, "in_equilibrium_with": ["elemental P"], "adds_to_formation_energy_eV": 0.21}, "unpaired_electrons": {"0": 1, "-1": 0, "-2": 1, "-3": 0}, "capture_of_a_carrier": {"charge_before": -1, "captures": "hole", "zero_phonon_line_eV": 1.01, "relaxation_energy_eV": 0.11, "mean_phonon_energy_meV": 36, "huang_rhys_factor": 3.0, "classical_barrier_to_nonradiative_capture_eV": 1.89, "emission_peak_if_radiative_eV": 0.9, "emission_width_at_300_K_eV": 0.19}}, "ground_state": {"method": "r²SCAN", "program": "our DFT code", "energy_above_hull_meV_per_atom": 0, "magnetic_order": "none"}, "notes_on_the_results": {"notes": ["Charges from +3 to −3 were calculated, in a supercell of 80 atoms whose images lie 10.2 Å apart. There, at one mean-value k-point, away from Γ, VASP relaxed 24 defect structures with PBEsol, and then, with r²SCAN, the best at each charge that the defect held. A relaxation stops, often at its first step in the second functional, once it is predicted to gain under 4 meV more in the first or 8 meV in the second, and that gain is counted. One that runs out of steps may have up to 50 meV left. The size correction (after Kumagai and Oba) uses a static permittivity of 20 to 23 by axis. Of three sites it is on the one that is lowest at a charge of +1, by 0.05 and 0.19 eV in PBEsol. Its other charges were started only there, and on another site its levels may differ. Of the eight sites that P has, only three were calculated.", "Aligned by the mean electrostatic potential, HSE06's valence-band top lies 0.72 eV below r²SCAN's, and its conduction-band bottom 0.25 eV above r²SCAN's, whose gap is 0.75 eV with the supercell's settings. Unless it is said below, a deep level stays put while those edges move, so its depth changes by that edge's shift.", "It isn't clear whether one of its orbitals shifts with a band edge from r²SCAN to HSE06, which leaves its donor level (between 1.10 and 1.72 eV below the conduction-band bottom) unsettled.", "At a charge of 0, with one unpaired electron and 61% of the atoms' spin on three Mn, its 3 nearest P (at first 2.19 to 2.23 Å away) move by up to 0.1 Å outwards and 0.1 Å inwards, and its nearest Mn (at first 2.20 Å away) moves about 0.1 Å outwards. At a charge of −1, its 3 nearest P (at first 2.19 to 2.23 Å away) move by up to 0.1 Å outwards and 0.2 Å inwards, and its nearest Mn (at first 2.20 Å away) moves about 0.1 Å outwards. At a charge of −2, with one unpaired electron and 61% of the atoms' spin on four Mn, its 3 nearest P (at first 2.19 to 2.23 Å away) move about 0.1 Å inwards, and its nearest Mn (at first 2.20 Å away) moves about 0.1 Å outwards. At a charge of −3, its 3 nearest P (at first 2.19 to 2.23 Å away) move about 0.15 Å inwards, and its nearest Mn (at first 2.20 Å away) moves about 0.1 Å outwards.", "At a charge of −1 the defect can capture a hole from the valence-band top, which frees 1.01 eV. The atoms then move, by 0.9 amu^½ Å in mass-weighted distance, and give 0.11 eV to phonons, so the emission peaks at 0.90 eV. By the forces that set off that motion, the phonons' mean energy is 36 meV, and so the Huang–Rhys factor is 3.0. That makes the band 0.15 eV wide at half its height in the cold, and 0.19 eV at 300 K. The two states' parabolas cross 1.9 eV up, which is the classical barrier to capture without light. Any error in HSE06's gap passes into these energies. Stiff modes rule the phonons' mean energy, so the Huang–Rhys factor is a lower bound. In our tests in GaN, this method's emission peaks were 0.15 to 0.9 eV too low.", "That near the conduction-band bottom, and at so high a charge, (−2/−3) may not lie in the gap at all, given the error of the correction for the cell's size.", "The charge +1 would be stable if its energy weren't taken to move with the valence-band top from r²SCAN to HSE06. In our runs HSE06 gave about two thirds of such defects a positive charge, so any level near that band may be wrong, and +1 may be stable.", "These numbers aren't settled, and are only for information. With the Fermi level at the valence-band top, the formation energy came out at 3.46 eV at a charge of +1.", "The level (−2/−3) lies inside r²SCAN's own conduction band, and would leave the gap if it moved with that edge to HSE06's. The charge −1 is stable by only 0.08 eV, which is within this method's error, so it may not be stable at all.", "Another form of this crystal is 1 meV per atom lower, so this one may be unstable to a distortion that this supercell can't hold.", "The remaining notes are on the crystal's structure and ground state.", "At its size, the gap in r²SCAN is typically 20 to 40% too narrow, by our tests, and can be under half the real one."]}, "run_times": {"this_property": ["Our DFT code, r²SCAN single point (20 atoms, 40 k-points): 15 s on 4 vCPUs (Intel Xeon 6975P-C).", "Our DFT code, HSE06 single point with band energies (20 atoms, 75 k-points, bands at 4 k-points): 14 min on 16 vCPUs (Intel Xeon).", "Our DFT code, r²SCAN single point with band energies (20 atoms, 75 k-points, bands at 4 k-points): 18 s on 4 vCPUs (Intel Xeon 6975P-C).", "Our DFT code, r²SCAN DFPT Γ-point phonons, permittivity and Born charges with their ground state (20 atoms, 144 k-points, further k-points of its own for the field's response): 8 s on one H100 GPU.", "pydefect, finite-size charge corrections, 28 runs: 2 to 4 s each on 4 vCPUs (AMD EPYC), summing to 81 s.", "Its runs, timed or not, include those on the perfect crystal, and any on an element, but not those behind its hull of competing phases."]}}